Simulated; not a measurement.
{"formula": "Li3P7", "space_group": "P2_12_12_1", "property": "point defect", "of": {"defect": "Ge on P's site", "site": ["P", "4a", 0.0339, 0.9436, 0.566]}, "method": {"name": "DD-RSH-CAM supercell at one k-point, with the atoms held where r²SCAN left them after a search in PBEsol, and corrected for its size", "program": "VASP 6.6.1, with our DFT code for the band gap and the permittivities, and pydefect 0.10.1 for the correction", "known_error": "Four deep acceptors' levels were 0.4 to 1.2 eV deeper than measured."}, "notes": ["Charges from +1 to −1 were calculated, in a supercell of 80 atoms whose images lie 12.4 Å apart. There, at one mean-value k-point, away from Γ, VASP relaxed eleven defect structures with PBEsol, and then, with r²SCAN, the best at each charge that the defect held. A relaxation stops, often at its first step in the second functional, once it is predicted to gain under 4 meV more in the first or 8 meV in the second, and that gain is counted. One that runs out of steps may have up to 50 meV left. The size correction (after Kumagai and Oba) uses a static permittivity of 9.1 to 10.4 by axis. Of three sites it is on the one that is lowest at a charge of −1, by 0.16 and 0.63 eV in PBEsol. Its other charges were started only there, and on another site its levels may differ. Of the seven sites that P has, only three were calculated.", "Only the nearest neighbours are listed, so longer bonds may be left out.", "The remaining notes are on the crystal's structure and ground state.", "The gap in r²SCAN is typically 20 to 30% too narrow, by our tests."], "values": {"host_band_gap_eV": 2.88, "stable_charges": [0, -1], "further_charges_may_be_stable": true, "transition_levels": [{"charges": "0/-1", "above_valence_band_eV": 0.62, "below_conduction_band_eV": 2.26}]}, "structure": {"cell": {"a": 7.625, "b": 9.831, "c": 10.536}, "sites": [["Li", "4a", 0.0703, 0.0255, 0.0147], ["Li", "4a", 0.0977, 0.801, 0.8093], ["Li", "4a", 0.1508, 0.6929, 0.3161], ["P", "4a", 0.0334, 0.9298, 0.2343], ["P", "4a", 0.0339, 0.9436, 0.566], ["P", "4a", 0.0945, 0.6334, 0.0048], ["P", "4a", 0.1265, 0.2816, 0.0046], ["P", "4a", 0.1366, 0.0483, 0.3882], ["P", "4a", 0.1841, 0.4287, 0.6178], ["P", "4a", 0.218, 0.3747, 0.1805]], "relaxed_in": "r²SCAN", "starting_structure": "a calculated one from the Materials Project"}, "ground_state": {"method": "r²SCAN", "program": "our DFT code", "energy_above_hull_meV_per_atom": 3, "magnetic_order": "none"}, "notes_on_the_results": {"notes": ["VASP then ran DD-RSH-CAM on three of the defect's structures and on the perfect cell, with the atoms held. Those are the states that were stable in r²SCAN or might become so, and the hybrid hasn't tested any other charge. The valence-band top is the perfect cell's highest level, moved by r²SCAN's step from its k-point to the true top, and the gap of 2.9 eV is DD-RSH-CAM's by our DFT code. DD-RSH-CAM's share of exact exchange falls from 100% at short range to 16% at long range, which is the inverse of the crystal's electronic permittivity, and is half way between at 0.4 Å.", "As the Fermi level rises through the gap, the defect's charge goes from 0 to −1. (0/−1) lies 0.62 eV above the valence-band top and 2.26 eV below the conduction-band bottom. No positive state was found to be stable in the gap (but no starting structure put a second hole into the first one's distortion).", "Counting from the valence-band top, the study from r²SCAN's energies, in HSE06's gap of 2.5 eV, has (0/−1) at 0.66 eV. That puts (0/−1) 1.87 eV below HSE06's conduction-band bottom. That study's energy at a charge of 0 isn't plain r²SCAN's, whose self-interaction tends to spread a carrier. The trapped hole's energy is taken from its orbital, as calculated in the same structure without that carrier.", "At a charge of −1, it has 3 P at 2.32 to 2.46 Å, where P had 3 P at 2.14 to 2.28 Å. At a charge of 0, with one unpaired electron and 71% of the atoms' spin on two P and one Ge, it has 3 P at 2.36 to 2.47 Å, where P had 3 P at 2.14 to 2.28 Å.", "With self-interaction taken out, the study in r²SCAN traps a hole 0.66 eV from the valence-band top, at a charge of 0. Methods can differ by half an eV or more on such a carrier, even on one structure."]}, "run_times": {"this_property": ["Our DFT code, r²SCAN DFPT permittivity and Born charges with their ground state (40 atoms, 24 k-points, further k-points of its own for the field's response): 64 s on 16 vCPUs (AMD EPYC).", "Our DFT code, RPA@r²SCAN dielectric matrix at one q-point with its ground state (40 atoms, 1 k-point, 3,295 empty bands, 100 eV screening cutoff): 3.2 min on 16 vCPUs (AMD EPYC).", "Our DFT code, DD-RSH-CAM single point (40 atoms, 3×3×3 k-mesh): 3.3 min on 32 vCPUs (AMD EPYC).", "Our DFT code, DD-RSH-CAM's screened stand-in single point with band energies (40 atoms, 3×3×3 k-mesh, bands at 3 k-points): 5.1 min on 32 vCPUs (AMD EPYC).", "Our DFT code, r²SCAN single point (40 atoms, 3×3×3 k-mesh): 8 s on 16 vCPUs (AMD EPYC).", "Our DFT code, HSE06 single point with band energies (40 atoms, 3×3×3 k-mesh, bands at 3 k-points): 4.7 min on 32 vCPUs (AMD EPYC).", "Our DFT code, r²SCAN single point with band energies (40 atoms, 36 k-points, bands at 4 k-points): 13 s on 16 vCPUs (AMD EPYC).", "Our DFT code, r²SCAN DFPT Γ-point phonons, permittivity and Born charges with their ground state (40 atoms, 24 k-points, further k-points of its own for the field's response): 3.8 min on 16 vCPUs (AMD EPYC).", "pydefect, finite-size charge corrections, 31 runs: 2 to 4 s each on 4 vCPUs (AMD EPYC), summing to 96 s.", "Its runs, timed or not, include those on the perfect crystal, and the semilocal search for the defect's structures."]}}